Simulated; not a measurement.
{"material": "amorphous SiO₂/largely crystalline HfO₂ with an oxide layer of V, at 3.6×10¹⁴ cations/cm²", "family": "thinner and thicker dipole layers between amorphous silica and largely crystalline hafnia", "design": {"dopant": "V", "codopant": null, "share": 50, "cations": 4}, "added_cations_1e14_per_cm2": {"V": 3.63}, "method": "Learned potentials made this structure. NEP89 quenched the two films, and PET-MAD relaxed them, and then, with every mass set to 25 u, melted the middle of the stack at 5000 K, held it at 3200 K for 4.5 ps, cooled it to 1400 K in 9 ps and then to 100 K, and relaxed it. r²SCAN at 500 eV (PAW, Γ point, dipole correction) then relaxed it for up to 12 steps, towards 0.12 eV/Å. Atoms tagged 0 stayed where the potentials put them, and those tagged 2 moved as one body. The undoped stacks' and crystalline oxides' values were calculated beforehand in the DFT code, with the same PAW files. A threshold shift is the vacuum step of a blank, which is the same stack with a layer of HfO₂, less this stack's. The blank's layer has as many cations as this one. What HSE06 adds to the blank is taken from a blank with eight. No cell was tested for whether bonds still join the silica to the hafnia.", "check_against_measurements": "At this dose the method failed its check. With La, Al and Y, mean shifts from the blank were 0.165 V off, where predicting no shift gives 0.166, though the three came out in the measured order. From the stack with no layer, which wasn't the check's zero, they were 0.05 V off. The measured values were interpolated or scaled from other doses, and the other elements and quantities are unchecked at this one. No measured shift was compared for V.", "limits": "There is no silicon channel, gate metal or fixed charge, and the layer was put at the interface by hand. The potentials have no explicit long-range electrostatics. PET-MAD's energies favour large dipoles more than r²SCAN's do, so it probably exaggerates differences between layers. The slab's free faces can set its gap. The melt's height is fixed by an assumed volume for each oxide, which the added thickness mostly repeats.", "note": "This is one small glass. Its step scatters from glass to glass by 0.6 to 1.2 V, depending on the layer, so only the mean of many is a prediction. A state's shares are as the DFT code divides it among the atoms, and another division would give other shares.", "zero_of_the_shifts": "The blank only adds HfO₂ to HfO₂, which should shift nothing, yet its vacuum step lies 0.21 ± 0.05 V from that of the stack with no layer, for an unknown cause. So the zero of these shifts is unsure by about that much, and those from the blank were mostly more negative than the measured ones. This layer's mean shift is negative from the blank and positive from the stack with no layer, so the calculation doesn't show which way it moves a threshold.", "threshold_shift_of_all_cells_V": {"mean": -0.183, "standard_error": 0.064, "cells": 127, "mean_from_the_stack_with_no_layer": 0.032}, "r2SCAN": {"vacuum_step_hafnia_less_silica_eV": -1.857, "slab_gap_eV": 2.342, "highest_filled_state_shares": {"O": 0.95, "Si": 0.0, "Hf": 0.04, "V": 0.01}, "lowest_empty_state_shares": {"O": 0.28, "Si": 0.01, "Hf": 0.02, "V": 0.69}, "threshold_shift_V": 0.443, "largest_force_left_eV_per_angstrom": 0.048, "dopants": {"V": {"effective_coordination_number": 3.86, "oxygen_bond_angstrom": 1.716, "share_of_its_oxygens_on_Si": 0.31, "share_of_its_oxygens_on_Hf": 0.62}}, "Si_O_Si_bridges": 42, "oxygens_on_one_Si": 12, "O_O_bonds": 0}, "structure_from_the_learned_potentials": {"cell_angstrom": [10.5, 10.5, 28.0], "elements": "O O O O O Si Si Si Si O Si Si O O O O O O O O Si Si O O Si Si O O O O Si O O Si Si O O Si O O Si Si Si Si O Si O O O O O O Si Si O O O Si O O O O O Si O O O O O Si O O Hf O Hf Hf Hf Hf O O O O O O O O O O O Hf O O O O O O O O O O O O O O Hf Hf Hf O O O O O Hf Hf Hf O O O O O Hf Hf Hf Hf Hf Hf O Hf O Hf Hf O O O O O Hf Hf O O Hf O O O O O O V O O O V O V V O O O", "tags": "01101001111001001110010101100011110000111111101110000111000000000011100122111121112121122122212112121221121221212121121212212222112211112122211211111111111111", "positions_angstrom": [[1.5, 6.109, 8.521], [0.241, 1.571, 11.458], [9.85, 9.559, 11.786], [9.453, 1.032, 5.194], [9.892, 7.282, 12.813], [4.208, 8.184, 6.199], [9.647, 2.476, 5.989], [9.909, 6.021, 13.819], [0.187, 8.184, 11.706], [4.276, 10.006, 11.118], [8.846, 3.992, 9.009], [3.072, 6.487, 8.388], [7.533, 4.379, 7.89], [0.198, 4.912, 12.954], [8.498, 3.562, 5.576], [2.8, 2.696, 7.513], [2.036, 1.586, 9.668], [1.741, 3.609, 11.244], [4.638, 7.336, 12.149], [9.347, 2.106, 7.552], [7.524, 4.675, 6.304], [1.692, 4.386, 12.644], [7.769, 8.031, 7.633], [5.059, 4.886, 11.241], [6.704, 9.218, 7.663], [0.008, 6.637, 8.863], [10.127, 3.323, 15.631], [3.265, 4.152, 5.429], [8.193, 6.123, 5.92], [9.105, 8.671, 5.393], [0.925, 2.55, 10.358], [6.927, 3.254, 12.223], [9.249, 0.452, 9.655], [7.294, 2.142, 11.12], [9.963, 10.041, 5.706], [0.976, 9.902, 5.186], [5.645, 8.907, 6.478], [2.952, 1.328, 8.378], [6.138, 1.233, 10.488], [0.53, 0.957, 15.163], [9.394, 3.026, 17.038], [3.975, 6.092, 11.389], [9.557, 0.51, 11.244], [5.614, 4.093, 12.518], [2.77, 5.558, 12.358], [2.338, 2.895, 5.957], [8.25, 1.128, 11.934], [3.564, 6.586, 9.918], [9.368, 5.529, 9.216], [3.351, 7.867, 7.552], [0.69, 3.065, 5.824], [9.98, 10.101, 7.328], [4.397, 5.188, 6.067], [5.204, 0.029, 9.907], [5.97, 9.292, 9.141], [6.973, 4.893, 16.617], [5.934, 4.643, 5.864], [2.359, 10.478, 5.801], [3.961, 5.355, 7.635], [3.424, 9.337, 5.379], [2.252, 0.192, 7.433], [2.692, 1.472, 5.206], [4.458, 0.77, 8.642], [8.807, 7.499, 6.526], [10.143, 7.243, 7.389], [4.354, 6.725, 5.452], [0.077, 7.6, 10.174], [10.379, 3.316, 9.385], [7.963, 3.054, 9.969], [9.003, 0.622, 8.109], [7.481, 0.161, 7.68], [1.719, 8.502, 12.085], [3.937, 5.088, 22.385], [5.087, 3.336, 22.81], [5.344, 8.602, 18.708], [7.674, 5.304, 18.583], [0.124, 10.323, 16.867], [4.176, 10.34, 16.14], [10.337, 3.346, 22.814], [4.431, 3.714, 15.674], [9.497, 4.455, 17.876], [1.96, 3.39, 19.151], [2.645, 3.344, 22.761], [4.97, 6.329, 15.791], [5.408, 5.088, 20.996], [8.759, 6.922, 17.623], [5.624, 1.493, 15.4], [5.406, 8.589, 20.994], [10.334, 10.345, 22.809], [5.699, 3.089, 17.205], [7.892, 10.344, 22.759], [7.934, 8.593, 20.802], [5.408, 1.591, 20.991], [10.025, 1.753, 17.883], [2.642, 10.341, 22.756], [1.28, 10.388, 19.183], [2.252, 0.016, 16.993], [2.686, 1.596, 20.801], [0.013, 6.341, 15.282], [2.684, 8.595, 20.797], [1.895, 2.605, 16.79], [5.084, 10.34, 22.806], [5.082, 6.838, 22.809], [8.41, 5.4, 14.2], [3.587, 8.884, 12.635], [1.272, 10.346, 21.283], [2.593, 1.49, 18.576], [7.935, 5.092, 20.804], [10.333, 6.842, 22.81], [0.705, 8.366, 17.247], [7.89, 6.846, 22.76], [6.58, 10.403, 19.211], [6.526, 3.34, 21.284], [8.049, 1.154, 18.751], [1.276, 3.346, 21.286], [3.884, 7.15, 18.933], [6.577, 6.886, 19.125], [7.937, 1.595, 20.803], [3.558, 8.409, 16.787], [7.894, 3.344, 22.761], [3.019, 5.224, 18.754], [3.935, 8.589, 22.382], [9.185, 8.593, 22.387], [8.004, 8.606, 16.696], [6.522, 6.84, 21.285], [9.188, 5.092, 22.388], [2.641, 6.845, 22.752], [3.94, 1.59, 22.385], [1.309, 6.708, 19.102], [0.221, 6.408, 17.229], [6.523, 10.341, 21.284], [0.156, 8.595, 20.997], [6.934, 3.34, 19.06], [4.678, 4.384, 18.26], [9.333, 9.438, 15.614], [4.408, 1.628, 17.683], [9.189, 1.595, 22.388], [2.318, 8.636, 18.572], [0.158, 1.599, 20.998], [2.686, 5.09, 20.799], [1.271, 6.844, 21.281], [4.267, 9.646, 14.332], [8.874, 9.975, 18.046], [0.156, 5.094, 20.995], [5.898, 5.124, 13.739], [4.533, 2.958, 12.97], [7.206, 7.396, 15.181], [1.225, 2.483, 15.29], [2.885, 7.336, 14.386], [3.098, 1.371, 14.929], [6.067, 9.262, 16.914], [6.899, 5.776, 15.024], [1.978, 3.487, 13.986], [4.394, 2.407, 14.629], [3.425, 6.876, 15.843], [7.846, 2.351, 16.998], [3.909, 9.937, 18.863], [2.278, 5.807, 16.86]]}, "structure_after_r2SCAN": {"cell_angstrom": [10.5, 10.5, 28.0], "elements": "O O O O O Si Si Si Si O Si Si O O O O O O O O Si Si O O Si Si O O O O Si O O Si Si O O Si O O Si Si Si Si O Si O O O O O O Si Si O O O Si O O O O O Si O O O O O Si O O Hf O Hf Hf Hf Hf O O O O O O O O O O O Hf O O O O O O O O O O O O O O Hf Hf Hf O O O O O Hf Hf Hf O O O O O Hf Hf Hf Hf Hf Hf O Hf O Hf Hf O O O O O Hf Hf O O Hf O O O O O O V O O O V O V V O O O", "tags": "01101001111001001110010101100011110000111111101110000111000000000011100122111121112121122122212112121221121221212121121212212222112211112122211211111111111111", "positions_angstrom": [[1.5, 6.109, 8.521], [0.216, 1.769, 11.428], [9.977, 9.711, 11.768], [9.453, 1.032, 5.194], [9.921, 7.432, 12.73], [4.208, 8.184, 6.199], [9.647, 2.476, 5.989], [9.955, 6.163, 13.706], [0.239, 8.307, 11.624], [4.307, 10.11, 11.097], [8.857, 4.053, 9.002], [3.072, 6.487, 8.388], [7.533, 4.379, 7.89], [0.253, 5.066, 12.829], [8.498, 3.562, 5.576], [2.8, 2.696, 7.513], [2.025, 1.616, 9.659], [1.785, 3.756, 11.116], [4.699, 7.479, 12.116], [9.347, 2.106, 7.552], [7.524, 4.675, 6.304], [1.744, 4.536, 12.512], [7.769, 8.031, 7.633], [5.176, 5.059, 11.142], [6.704, 9.218, 7.663], [0.016, 6.67, 8.861], [10.128, 3.558, 15.458], [3.265, 4.152, 5.429], [8.193, 6.123, 5.92], [9.105, 8.671, 5.393], [0.947, 2.66, 10.285], [6.923, 3.297, 12.215], [9.255, 0.516, 9.658], [7.321, 2.191, 11.114], [9.963, 10.041, 5.706], [0.976, 9.902, 5.186], [5.645, 8.907, 6.478], [2.952, 1.328, 8.378], [6.199, 1.279, 10.432], [0.544, 1.179, 15.01], [9.376, 3.306, 16.862], [4.06, 6.231, 11.343], [9.592, 0.637, 11.235], [5.663, 4.23, 12.42], [2.867, 5.67, 12.312], [2.338, 2.895, 5.957], [8.266, 1.185, 11.948], [3.58, 6.687, 9.894], [9.357, 5.588, 9.243], [3.351, 7.867, 7.552], [0.69, 3.065, 5.824], [9.98, 10.101, 7.328], [4.397, 5.188, 6.067], [5.251, 0.07, 9.882], [5.989, 9.303, 9.149], [6.985, 5.178, 16.459], [5.934, 4.643, 5.864], [2.359, 10.478, 5.801], [3.961, 5.355, 7.635], [3.424, 9.337, 5.379], [2.252, 0.192, 7.433], [2.692, 1.472, 5.206], [4.458, 0.77, 8.642], [8.807, 7.499, 6.526], [10.143, 7.243, 7.389], [4.354, 6.725, 5.452], [0.077, 7.698, 10.115], [10.413, 3.397, 9.284], [8.025, 3.126, 10.008], [9.003, 0.622, 8.109], [7.481, 0.161, 7.68], [1.784, 8.572, 11.963], [3.935, 5.402, 22.226], [5.085, 3.651, 22.651], [5.34, 8.895, 18.551], [7.673, 5.601, 18.424], [0.123, 10.571, 16.712], [4.209, 10.62, 16.005], [10.335, 3.661, 22.655], [4.361, 4.0, 15.559], [9.485, 4.73, 17.705], [1.985, 3.7, 18.998], [2.643, 3.659, 22.602], [5.008, 6.612, 15.581], [5.406, 5.402, 20.837], [8.785, 7.206, 17.478], [5.602, 1.813, 15.259], [5.404, 8.904, 20.834], [10.332, 10.66, 22.65], [5.688, 3.384, 17.04], [7.89, 10.658, 22.6], [7.932, 8.908, 20.643], [5.406, 1.905, 20.832], [10.001, 2.037, 17.717], [2.64, 10.656, 22.597], [1.266, 10.683, 19.028], [2.271, 0.256, 16.869], [2.684, 1.911, 20.642], [0.06, 6.492, 15.165], [2.682, 8.909, 20.638], [1.876, 2.854, 16.671], [5.082, 10.654, 22.647], [5.08, 7.152, 22.65], [8.445, 5.574, 14.073], [3.608, 9.007, 12.587], [1.27, 10.66, 21.124], [2.596, 1.778, 18.424], [7.933, 5.406, 20.645], [10.331, 7.157, 22.651], [0.732, 8.631, 17.081], [7.888, 7.161, 22.6], [6.588, 10.717, 19.048], [6.524, 3.655, 21.125], [8.055, 1.458, 18.596], [1.274, 3.661, 21.126], [3.886, 7.444, 18.827], [6.591, 7.201, 18.954], [7.935, 1.91, 20.644], [3.63, 8.666, 16.689], [7.892, 3.658, 22.602], [3.05, 5.521, 18.612], [3.933, 8.904, 22.223], [9.183, 8.907, 22.228], [8.011, 8.878, 16.535], [6.52, 7.154, 21.126], [9.186, 5.407, 22.229], [2.639, 7.159, 22.593], [3.938, 1.904, 22.226], [1.305, 6.996, 18.952], [0.236, 6.679, 17.096], [6.521, 10.656, 21.125], [0.155, 8.909, 20.838], [6.942, 3.633, 18.904], [4.728, 4.733, 18.098], [9.347, 9.682, 15.456], [4.41, 1.941, 17.573], [9.187, 1.91, 22.229], [2.323, 8.936, 18.427], [0.156, 1.913, 20.839], [2.684, 5.404, 20.64], [1.269, 7.158, 21.122], [4.281, 9.885, 14.238], [8.869, 10.258, 17.873], [0.154, 5.408, 20.836], [5.937, 5.259, 13.646], [4.496, 3.168, 12.837], [7.254, 7.643, 15.008], [1.219, 2.705, 15.162], [2.86, 7.6, 14.288], [3.082, 1.599, 14.85], [6.092, 9.568, 16.758], [6.944, 6.017, 14.868], [2.032, 3.648, 13.86], [4.327, 2.687, 14.512], [3.47, 7.148, 15.724], [7.825, 2.644, 16.826], [3.918, 10.236, 18.725], [2.324, 6.094, 16.729]]}, "run_times": ["melt and quench of 2 cells with the learned potential PET-MAD, 64 runs (158 atoms): 4,164 to 5,514 s each on 4 vCPUs (AMD EPYC).", "r²SCAN relaxation, 128 runs (158 atoms): 107 to 878 s each on 16 vCPUs (AMD EPYC, Intel Xeon).", "HSE06 single point, 4 runs (158 atoms): 490 to 1,251 s each on 16 vCPUs (AMD EPYC, Intel Xeon)."]}